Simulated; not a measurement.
{"formula": "PdSnSe3", "space_group": "C2/m", "property": "effective masses", "method": {"name": "r²SCAN+rVV10 without spin–orbit coupling or phonons, as the bare bands' conductivity masses, averaged over each edge's carriers at 300 K", "program": "The DFT code and BoltzTraP2 26.3.1"}, "notes": ["A carrier's mass is the harmonic mean over directions.", "The distance to the next band is the least at one k-point, among the states within 0.1 eV of the edge.", "Coordinates of k are in the reciprocal axes of the conventional cell."], "caution": "Some of these results are doubtful; see the notes after them.", "structure": {"cell": {"a": 15.346, "b": 3.754, "c": 9.606, "beta": 107.01}, "sites": [["Pd", "4i", 0.1212, 0, 0.4732], ["Sn", "4i", 0.4132, 0, 0.1876], ["Se", "4i", 0.1328, 0, 0.9952], ["Se", "4i", 0.3135, 0, 0.3605], ["Se", "4i", 0.4131, 0, 0.701]], "relaxed_in": "r²SCAN+rVV10", "starting_structure": "a calculated one from the Alexandria database"}, "values": {"electron_mass_mₑ": 0.35, "electron_masses_by_direction_mₑ": {"along b": 0.26, "at 8° from the normal to the ab plane": 0.27, "at 8° from a": 1.1}, "electron_density_of_states_mass_mₑ": 0.63, "effective_density_of_conduction_states_at_300_K_per_cm3": 1.3e+19, "conduction_bottom_at": "near k = (0, 0.23, 0.5)", "distance_to_the_next_conduction_band_eV": 0.31, "hole_mass_mₑ": 0.95, "hole_masses_by_direction_mₑ": {"at 13° from [101]": 0.64, "at 14° from [10−1]": 1.2, "along b": 1.3}, "hole_density_of_states_mass_mₑ": 1.1, "effective_density_of_valence_states_at_300_K_per_cm3": 2.8e+19, "valence_top_at": "zone-boundary point k = (0, 0, 0.5)", "distance_to_the_next_valence_band_eV": 0.4}, "ground_state": {"method": "r²SCAN+rVV10", "program": "dft", "energy_above_hull_meV_per_atom": 46, "magnetic_order": "none"}, "notes_on_the_results": {"notes": ["The gap of these bands, 0.81 eV, is well under HSE06's with spin–orbit coupling, 1.42, so a light band's mass is probably too light.", "The remaining notes are on the crystal's structure and ground state.", "At its size, the gap in r²SCAN+rVV10 is typically 20 to 40% too narrow, by our tests, and can be under half the real one."], "on_the_method": {"known_error": "These bands' gap is far from HSE06's, which our tests don't cover, and a light band's mass can then be off by a factor of two or more."}}, "run_times": {"this_property": ["r²SCAN+rVV10 single point with band energies, 5 runs (10 atoms, 96 k-points): from 10 s (bands at 69 k-points) to 26 s (bands at 320 k-points) on 16 vCPUs (AMD EPYC), summing to 1.7 min.", "BoltzTraP2, band interpolation and Boltzmann transport (10 atoms, 4 bands, 571 irreducible k-points): 6 s on 4 vCPUs (AMD EPYC).", "Together these used 27 vCPU-minutes."]}}